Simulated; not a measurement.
{"formula": "C7H13NO8", "space_group": "P2_1", "property": "refractive index and optical absorption", "method": {"name": "r²SCAN+rVV10 by independent particles, moved to HSE06's gap, without excitons, local fields, phonons or spin–orbit coupling", "program": "dft", "known_error": "In our tests on 54 crystals with direct gaps over 1.2 eV, it missed the refractive index measured below the gap by 3% on average, while Abbe numbers were about a quarter too high, and absorption near the edge was often only half the measured."}, "notes": ["Local fields would lower the index and the absorption most for light polarised perpendicular to its chains.", "The onsets share the error of HSE06's gap. In our tests on 19 crystals other than halides to which it gave over 6 eV, HSE06 missed the measured gap, mostly an edge of absorption, by 0.65 eV on average, and was usually too narrow.", "Coordinates of k are in the reciprocal axes of the conventional cell.", "The remaining notes are on the crystal's structure and ground state.", "The gap in r²SCAN+rVV10 is typically 20 to 30% too narrow, by our tests."], "values": {"refractive_index_at_long_wavelengths": 1.57, "electronic_permittivity": 2.45, "refractive_index_at_589_nm": 1.58, "refractive_index_at_589_nm_by_polarisation": {"along b": 1.52, "at 26° from c": 1.59, "at 36° from a": 1.63}, "birefringence_at_long_wavelengths": 0.108, "birefringence_at_589_nm": 0.114, "abbe_number": 66, "onset_of_direct_absorption_at_1_per_μm_eV": 6.32, "onset_above_band_gap_eV": 0.18, "onset_of_direct_absorption_at_10_per_μm_eV": 6.36, "direct_absorption_at_589_nm_per_μm": 0, "efficiency_of_an_ideal_solar_cell_0.5_μm_thick_by_direct_absorption_percent": 0.0}, "structure": {"cell": {"a": 4.975, "b": 13.384, "c": 7.439, "beta": 99.38}, "sites": [["C", "2a", 0.0346, 0, 0.0768], ["C", "2a", 0.0803, 0.0776, 0.9355], ["C", "2a", 0.1192, 0.0296, 0.7565], ["C", "2a", 0.2757, 0.3154, 0.7104], ["C", "2a", 0.3327, 0.2265, 0.4317], ["C", "2a", 0.3457, 0.3308, 0.5208], ["C", "2a", 0.4329, 0.234, 0.2509], ["H", "2a", 0.0247, 0.0359, 0.2075], ["H", "2a", 0.0938, 0.7142, 0.1578], ["H", "2a", 0.1568, 0.4608, 0.9681], ["H", "2a", 0.1179, 0.2034, 0.4059], ["H", "2a", 0.1996, 0.9457, 0.0962], ["H", "2a", 0.2277, 0.6653, -0.0181], ["H", "2a", 0.1879, 0.3775, 0.4439], ["H", "2a", 0.2627, 0.1213, 0.9844], ["H", "2a", 0.2492, 0.8446, 0.4062], ["H", "2a", 0.3062, 0.6186, 0.1943], ["H", "2a", 0.3656, 0.9448, 0.6543], ["H", "2a", 0.3694, 0.3019, 0.0104], ["H", "2a", 0.3737, 0.6288, 0.5156], ["O", "2a", 0.0475, 0.5357, 0.3822], ["O", "2a", 0.0295, 0.2976, 0.7171], ["O", "2a", 0.2881, 0.2929, 0.1353], ["O", "2a", 0.3497, 0.9798, 0.7729], ["O", "2a", 0.3666, 0.6858, 0.7762], ["O", "2a", 0.4038, 0.8796, 0.4814], ["O", "2a", 0.4647, 0.3162, 0.8455], ["O", "2a", 0.5117, 0.6576, 0.4528], ["N", "2a", 0.1528, 0.6479, 0.1]], "relaxed_in": "r²SCAN+rVV10", "starting_structure": "a measured one from the Crystallography Open Database"}, "ground_state": {"method": "r²SCAN+rVV10", "program": "dft", "energy_above_hull_meV_per_atom": 135, "magnetic_order": "none"}, "notes_on_the_results": {"notes": ["Every transition is moved up by 1.33 eV, which makes the least direct gap 6.32 eV, as in HSE06. The band gap in HSE06 is 6.15 eV, and without phonons nothing is absorbed between the two.", "The transition across r²SCAN+rVV10's least direct gap, at a point near k = (0.24, 0, −0.02), is weak: its Kane energy 2|p|²/m is 0.18 eV, as a mean over polarisations. That is summed over the 2 transitions within about 0.03 eV of the lowest. The first transition at that point whose mean Kane energy is 1 eV or more lies 1.97 eV higher. But absorption is strong just above that gap, so the transition across the least direct gap doesn't describe the edge.", "The polarisations' onsets lie close together: their spread, from where one reaches 1 per μm to where all do, is 0.02 eV.", "Up to 13 eV, the mean ε₂, smoothed by 0.1 eV, has peaks of 0.57 at 6.4 eV, 0.63 at 7.6 eV, 3.2 at 8.5 eV and 1.7 at 10.6 eV.", "The remaining notes are on the crystal's structure and ground state.", "Its volume ends 6% smaller than in the measured structure from which it began. The calculation leaves out thermal and zero-point expansion."]}, "run_times": {"this_property": ["HSE06 single point with band energies (58 atoms, 12 k-points, bands at 7 k-points): 69 s on 16 vCPUs (Intel Xeon).", "r²SCAN+rVV10 single point with independent-particle optics (58 atoms, 40 k-points, 222 bands, k·p interpolation between the k-points): 77 s on 16 vCPUs (Intel Xeon).", "r²SCAN+rVV10 single point with independent-particle optics (58 atoms, 40 k-points, 1 k-point for the optics, 89 empty bands): 59 s on 16 vCPUs (Intel Xeon).", "Together these used 55 vCPU-minutes."]}}